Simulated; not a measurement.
{"formula": "TaV2", "space_group": "Fd-3m", "property": "the elastic constants, and the bulk, shear and Young's moduli, in HSE06", "method": {"name": "small strains in HSE06, starting from the crystal as relaxed in HSE06", "program": "dft", "run_in": "HSE06", "in_general": "The crystal is relaxed in HSE06, with D3 dispersion if its ground state is in HSE06+D3 or has layers, chains or molecules, and strained slightly along each independent direction, in its magnetic order. Each cell's atoms are relaxed on a coarse k-mesh, and r²SCAN's change of stress on a fine one corrects for that, except in magnetic, correlated or nearly gapless insulators. The moduli are Hill's means at 0 K. The DFT code relaxes the crystal and each strained cell's atoms, and gives the stresses. Our own scripts combine them and fit the constants.", "caveats": ["Those differ slightly, which adds to the error of any difference between the runs, and can by itself fail a check."]}, "caution": "Some of these results are doubtful; see the notes after them.", "values": {"bulk_modulus_in_HSE06_in_GPa": null, "shear_modulus_in_HSE06_in_GPa": null, "Young's_modulus_in_HSE06_in_GPa": null}, "structure": {"origin_choice": 2, "cell": {"a": 7.075}, "sites": [["Ta", "8a", 0.125, 0.125, 0.125], ["V", "16d", 0.5, 0.5, 0.5]], "relaxed_in": "HSE06", "starting_structure": "a measured one from the Crystallography Open Database"}, "notes_on_the_results": {"notes": ["There are no reliable elastic constants in HSE06. A strained cell lies 12.5 meV per atom lower than it would if its stress were linear in the strain, so the stresses give no reliable elastic constants. That can happen where a strain lets an open shell's orbitals or spins settle into another state, or where the crystal is near an instability.", "A linear fit to the stresses all the same gives, in GPa, C₁₁ = 220, C₁₂ = 129, C₄₄ = 34.1 (atoms relaxed under strains of about 2%). Hill's mean of those gives a bulk modulus of 159 GPa and a shear modulus of 38.4 GPa. These numbers may be far off, and don't count as results."]}, "run_times": {"this_calculation": ["r²SCAN relaxation in a fixed cell for the elastic constants, 5 runs (6 atoms, 14×14×14 k-mesh, spin-polarised): from 12 s (1 step) to 4.6 min (3 steps) on 16 vCPUs, summing to 10 min.", "HSE06 relaxation in a fixed cell for the elastic constants, 4 runs (6 atoms, 5×5×5 k-mesh, spin-polarised): from 29 s (1 step) to 5.2 min (3 steps) on 16 vCPUs, summing to 11 min.", "r²SCAN single point for the elastic constants, 9 runs (6 atoms): from 5 s (5×5×5 k-mesh) to 12 s (6×6×6 k-mesh, spin-polarised) on 4 vCPUs (Intel Xeon), summing to 88 s.", "r²SCAN single point for the elastic constants (6 atoms, 14×14×14 k-mesh): 12 s on 4 vCPUs (Intel Xeon).", "r²SCAN single point for the elastic constants, 4 runs (6 atoms, 14×14×14 k-mesh, spin-polarised): 47 s to 2.5 min each on 16 vCPUs, summing to 5.9 min.", "HSE06 single point for the elastic constants, 2 runs (6 atoms, 6×6×6 k-mesh, spin-polarised): 6.5 to 8.1 min each on 16 vCPUs.", "Together these used 11 vCPU-hours."]}}